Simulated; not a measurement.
{"molecule": "ZnMe(OMe)", "what": "The cross section and rate for the ionisation of methoxo(methyl)zinc by electrons, with its polarisability, in the gas", "formula": "C2H6OZn", "ligands": {"Me": "methyl", "OMe": "methoxo"}, "about": "Each species is calculated as one molecule in vacuum, in its lowest form found. Molecules are chosen to fill series, and some have never been made.", "series": ["The ions of MMe(OMe), in the gas", "The ions of Zn(OMe)X, in the gas", "The ions of ZnMeX, in the gas", "The ions of ZnMe₂₋ₙ(OMe)ₙ, in the gas"], "method": {"structure": "The lowest form found of the neutral, a singlet, from starts that the learned potential OrbMol-v2 proposed. It was relaxed in ωB97X-D3(BJ), in PySCF.", "cross_section": "The binary-encounter-Bethe (BEB) model of Kim and Rudd (Phys. Rev. A 50, 3954), a formula with no fitted constant, on the binding and kinetic energies of Hartree–Fock orbitals from PySCF 2.15.1. Those are in def2-TZVP. The level with the largest share (99%) of the orbital that ωB97X-D3(BJ)'s ion lacks is moved to ωB97M-V's vertical ionisation energy, as is any that lies above that, and the others keep Hartree–Fock's energies, which are often too deep. The rates depend strongly on those levels, so they're rougher than the peak. It's the total over all the ions that a collision gives, but leaves out excitation followed by autoionisation. Orbitals of like energies are listed together. Atoms beyond Ne have that basis uncontracted, and SBKJC core potentials, after Huo and Kim (Chem. Phys. Lett. 319, 576). Ionisation from those cores is left out.", "on_G₀W₀'s_levels": "The same sum, on ωB97X-D3(BJ)'s orbitals in that basis, with their binding energies from PySCF's G₀W₀ (density-fitted, by analytic continuation), and with no level moved. Each estimates a band of the photoelectron spectrum, without spin–orbit coupling, though beyond about 20 eV a real band often breaks up into satellites. Levels that DFT puts deeper than 40 eV only keep DFT's energies, and are marked so. A level's make-up is Löwdin's, in the free atoms' orbitals.", "dipole_and_polarisability": "ωB97M-V without its VV10 term, in PySCF, with all electrons in x2c-TZVPPall and diffuse functions. The polarisability is the electronic part alone, from the dipole in small static fields."}, "checks_against_measurements": ["On 13 measured peak cross sections of main-group molecules (etchants, CO2 and halides of Si, Ga, Ge and Sn), BEB on Hartree–Fock's levels is off by a mean of 1.54 Å² (20.6%), and it misses the limits that were set beforehand (20% in values, 50% in their differences, and 85% of those with the right sign). Its mean signed error is -9.8%, and its largest is 3.71 Å². Its differences between related molecules are 38% off, and 10 of the 11 that are clearly not zero have the right sign. On those 13, BEB on G₀W₀'s levels is off by 22.7%, and misses the limits too. On 7 more (alcohols, oxides of nitrogen and C2H2), which are too few to judge, the two are off by 12.5% and 20.6%, or 16.1% and 19.5% with a rough value for SiMe4.", "The rates, and the cross sections away from the peak, aren't checked.", "On 240 measured photoelectron bands up to 20 eV, of 50 small closed-shell molecules with no metal (matched in order), G₀W₀ is off by a mean of 0.24 eV (1.6%) and at most 1.0 eV, which passes the limit of 3% that was set beforehand. On 58 measured first bands of closed shells, many with heavy atoms, G₀W₀ is off by a mean of 0.15 eV (1.3%) and at most 0.5 eV, which passes the limit of 3% that was set beforehand. Radicals' aren't checked.", "On 16 measured polarisabilities (of hydrides, halides, three metallocenes and OsO4), ωB97M-V is off by a mean of 0.31 Å³ (3.6%), which passes the limit of 6% that was set beforehand, as do its trends. It had no case like this one, so this counts as unchecked."], "vertical_ionisation_energy_eV": {"ωB97M-V": 9.46, "PBE0-D3(BJ)": 9.33, "r²SCAN-D4": 9.25, "B2GP-PLYP-D3(BJ)": 9.55, "CCSD(T)": 9.61}, "Hartree–Fock_orbitals_[binding_eV,kinetic_eV,electrons]": [[10.8, 42.1, 2], [11.0, 57.0, 2, "moved to the ionisation energy"], [11.6, 44.7, 2], [14.6, 33.1, 2], [14.7, 29.4, 2], [15.2, 55.8, 2], [16.0, 34.7, 2], [16.1, 45.6, 2], [21.0, 246.7, 2], [21.6, 297.8, 8], [24.1, 51.2, 2], [25.1, 47.4, 2], [34.8, 70.5, 2], [106.1, 151.2, 6], [158.4, 79.2, 2], [305.5, 436.0, 4], [557.8, 794.5, 2]], "BEB_cross_section_Å²": {"10 eV": 0.054, "12 eV": 0.404, "15 eV": 1.24, "20 eV": 3.3, "30 eV": 6.43, "50 eV": 9.29, "70 eV": 10.1, "100 eV": 10.1, "200 eV": 8.55, "500 eV": 5.41, "1000 eV": 3.42}, "its_peak": {"eV": 84, "Å²": 10.2}, "BEB_rate_coefficient_for_Maxwellian_electrons_m³_per_s": {"kT = 2 eV": {"value": 2.2e-16, "with_the_methods'_highest_and_lowest_ionisation_energies": [2.1e-16, 2.4e-16]}, "kT = 3 eV": {"value": 1.8e-15, "with_the_methods'_highest_and_lowest_ionisation_energies": [1.8e-15, 1.9e-15]}, "kT = 5 eV": {"value": 1.2e-14, "with_the_methods'_highest_and_lowest_ionisation_energies": [1.2e-14, 1.2e-14]}, "kT = 10 eV": {"value": 6.5e-14, "with_the_methods'_highest_and_lowest_ionisation_energies": [6.4e-14, 6.6e-14]}}, "on_G₀W₀'s_levels": {"G₀W₀_levels_[binding_eV,kinetic_eV,electrons,make-up]": [[9.8, 62.9, 2, "76% O 2p"], [10.0, 56.3, 2, "64% O 2p"], [11.1, 39.0, 2, "60% C 2p, 20% Zn 4s"], [13.8, 60.5, 2, "46% C 2p, 30% H 1s"], [14.0, 40.6, 2, "56% C 2p, 37% H 1s"], [14.2, 62.6, 2, "36% O 2p, 32% C 2p"], [14.9, 36.9, 2, "51% C 2p, 27% H 1s"], [15.0, 66.7, 2, "43% C 2p, 21% H 1s"], [17.2, 218.0, 2, "69% Zn 3d"], [17.2, 277.3, 4, "92% Zn 3d"], [17.2, 304.7, 4, "100% Zn 3d"], [21.6, 48.2, 2, "36% C 2s, 32% H 1s"], [22.2, 39.3, 2, "52% C 2s, 39% H 1s"], [29.6, 70.6, 2, "66% O 2s"], [90.5, 150.5, 6, "100% Zn 3p", "DFT's"], [137.8, 78.8, 2, "99% Zn 3s", "DFT's"], [279.6, 435.6, 4, "99% C 1s", "DFT's"], [521.7, 793.9, 2, "100% O 1s", "DFT's"]], "BEB_cross_section_Å²": {"10 eV": 0.0199, "12 eV": 0.461, "15 eV": 1.4, "20 eV": 3.6, "30 eV": 6.92, "50 eV": 9.95, "70 eV": 10.9, "100 eV": 11.0, "200 eV": 9.37, "500 eV": 6.01, "1000 eV": 3.82}, "its_peak": {"eV": 86, "Å²": 11.0}, "BEB_rate_coefficient_for_Maxwellian_electrons_m³_per_s": {"kT = 2 eV": 2.4e-16, "kT = 3 eV": 2e-15, "kT = 5 eV": 1.3e-14, "kT = 10 eV": 7e-14}, "agreement": "Its first level, at 9.76 eV, is 3% above ωB97M-V's vertical ionisation energy. Its peak is 8% above that on Hartree–Fock's levels, and its rate at kT = 3 eV is 10% above theirs."}, "in_ωB97M-V": {"dipole_moment_D": 1.58, "mean_polarisability_Å³": 8.21}, "atoms_in_ωB97X-D3(BJ)_Å": "Zn 0.000 0.000 0.000; C 0.846 0.023 -1.725; H 0.129 -0.236 -2.508; H 1.667 -0.696 -1.766; H 1.249 1.014 -1.948; C -0.383 0.061 2.839; O -0.894 -0.036 1.535; H 0.322 -0.748 3.076; H 0.130 1.017 3.019; H -1.212 -0.006 3.553", "run_times": ["ωB97X-D3(BJ) relaxations of a neutral species, with its vibrations, and its single points in four functionals and with spin–orbit coupling, and its ions at that structure, its Hartree–Fock orbitals and its dipole in small fields, in PySCF (10 atoms): 489 s on 4 vCPUs (AMD EPYC).", "ωB97X-D3(BJ) single points of a neutral and its cation, with the neutral's Hartree–Fock orbitals and G0W0 levels, in PySCF (10 atoms): 55 s on 4 vCPUs (Intel Xeon)."]}